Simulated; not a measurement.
{"material": "RhSn on diamond(111)", "family": "contacts to diamond", "design": {"semiconductor": "diamond", "face": "(111)", "contact": "RhSn", "termination": null}, "name": "RhSn on diamond(111)", "semiconductor": "diamond", "semiconductor_face": "(111)", "contact": "RhSn", "contact_structure": "relaxed from COD 1538742", "contact_space_group": "P2_13", "spin": "none, so any magnetic order is left out", "terminating_element": null, "segregated_element": null, "method": "Periodic cells of alternating semiconductor and contact, each with two interfaces and its own orientation of the contact, which takes the strain. The learned potential PET-MAD chose each cell's endings and arrangement. Our DFT code then relaxed all but the semiconductor's middle in r²SCAN (PAW, 480 eV). A barrier joins r²SCAN's Fermi level to the bulk's HSE06 band edges through the electrostatic potential in that middle, with spin–orbit coupling in the valence edge. It and the interface energy are means of the cell's two interfaces. The interface energy is against the bulk semiconductor and the strained contact, whose strain energy is the learned potential's, at the chemical potentials given, which are in the middle of any range that is left free, and against the pure element for any added atoms. That with no reservoir has each cell at the potentials that favour it least, of those that the two crystals allow. A relaxation has settled once its forces are under 0.12 eV/Å and the next step promises under 0.03 eV, or once they are under 0.35 eV/Å and two steps have gained under 0.03 eV.", "check_against_measurements": {"summary": "This method failed its comparison with measurements on such contacts. Against published hole barriers of 38 contacts on bare or terminated diamond, it was 0.62 eV off (root mean square), and 0.31 eV too high on average. The difference between two contacts or terminations was 0.66 eV off, which ties with the 0.67 eV of predicting none. Compounds and interface energies are unchecked. That comparison came before terminated faces were made to keep their order, and a rerun of most of those cases was no better. The calculated gap is 5.30 eV, against a measured 5.47 (as quoted by Baumann and Nemanich, Journal of Applied Physics 83, 2072, 1998). So these values are this method's, and aren't known to be a real contact's.", "properties": {}}, "notes": ["every interface is clean and at 0 K; the search lets the outer 3 to 4 Å of each crystal mix, which for a reactive metal can take up most or all of the contact, as that may be only 11 Å thick", "the search is short and can miss the lowest arrangement, and the barriers have no image lowering or band bending", "the k-mesh is shifted to leave out the zone's centre, so states at a band's very edge aren't sampled; a negative barrier means that the Fermi level lies in the band, and its size is rough", "VASP supplied the band edges' small steps from the k-mesh to the true extrema, and the spin–orbit shift"], "electron_barrier_eV": 4.08, "hole_barrier_eV": 1.21, "hse06_band_gap_eV": 5.3, "interface_energy_J_per_m2": 3.94, "interface_energy_with_no_reservoir_J_per_m2": 3.99, "values_are": "means over the cells", "cells_without_a_result": 0, "barrier_standard_error_eV": 0.1, "barrier_standard_error_is": "from the 0.14 eV by which such a contact's cells usually scatter", "chemical_potentials_against_the_elements_eV": {"C": 0.0, "Rh": -0.52, "Sn": -0.52}, "cells": [{"contact_face": "(111)", "contact_strains_percent": [3.6, 3.6], "area_angstrom2": 49.4, "formula": "C180Rh21Sn20", "electron_barrier_eV": 4.0, "hole_barrier_eV": 1.29, "interface_energy_J_per_m2": 3.97, "rough_electron_barriers_at_the_semiconductors_upper_and_lower_faces_from_the_field_in_its_middle_eV": [4.12, 3.89], "k_mesh": [4, 4, 1], "largest_force_eV_per_angstrom": 0.32, "relaxation_settled": true, "thickest_mixed_layer_angstrom": 0.0, "contact_atoms": 41, "contact_atoms_over_3.6_angstrom_from_the_semiconductors": 29, "structure_from_the_learned_potential": {"lattice_angstrom": [[7.553, 0.0, 0.0], [-3.777, 6.541, 0.0], [2.509, -2.912, 36.005]], "species": ["Rh", "Rh", "Rh", "Rh", "Sn", "Sn", "Sn", "Sn", "Rh", "Rh", "Rh", "Rh", "C", "C", "C", "C", "C", "C", "C", "C", "C", "C", "C", "C", "C", "C", "C", "C", "C", "C", "C", "C", "C", "C", "C", "C", "C", "C", "C", "C", "C", "C", "C", "C", "C", "C", "C", "C", "C", "C", "C", "C", "C", "C", "C", "C", "C", "C", "C", "C", "C", "C", "C", "C", "C", "C", "C", "C", "C", "C", "C", "C", "C", "C", "C", "C", "C", "C", "C", "C", "C", "C", "C", "C", "C", "C", "C", "C", "C", "C", "C", "C", "C", "C", "C", "C", "C", "C", "C", "C", "C", "C", "C", "C", "C", "C", "C", "C", "C", "C", "C", "C", "C", "C", "C", "C", "C", "C", "C", "C", "C", "C", "C", "C", "C", "C", "C", "C", "C", "C", "C", "C", "C", "C", "C", "C", "C", "C", "C", "C", "C", "C", "C", "C", "C", "C", "C", "C", "C", "C", "C", "C", "C", "C", "C", "C", "C", "C", "C", "C", "C", "C", "C", "C", "C", "C", "C", "C", "C", "C", "C", "C", "C", "C", "C", "C", "C", "C", "C", "C", "C", "C", "C", "C", "C", "C", "C", "C", "C", "C", "C", "C", "Rh", "Sn", "Sn", "Sn", "Sn", "Rh", "Rh", "Rh", "Rh", "Sn", "Sn", "Sn", "Sn", "Rh", "Rh", "Rh", "Sn", "Rh", "Sn", "Sn", "Sn", "Rh", "Rh", "Rh", "Sn", "Rh", "Sn", "Sn", "Sn"], "cartesian_positions_angstrom": [[1.338, 5.751, -15.42], [0.654, 0.469, -15.419], [5.575, 2.519, -15.42], [2.522, 2.916, -14.698], [-1.256, 5.094, -14.484], [0.165, 2.233, -13.394], [4.289, 1.213, -13.395], [3.107, 5.293, -13.394], [0.541, 5.223, -12.479], [5.509, 3.476, -12.481], [1.51, 0.042, -12.48], [2.523, 2.904, -12.063], [1.235, 6.488, -10.6], [6.267, 2.225, -10.598], [-3.716, 6.541, -10.597], [0.028, 4.408, -10.526], [-1.312, 6.536, -10.53], [-2.486, 4.314, -10.527], [2.534, 4.311, -10.435], [1.297, 2.213, -10.434], [3.729, 2.192, -10.434], [6.298, 0.723, -10.273], [-0.002, 2.935, -10.122], [3.755, 0.705, -10.12], [3.807, 5.074, -10.117], [-1.255, 5.086, -10.06], [1.276, 5.08, -10.026], [5.026, 2.896, -10.029], [1.262, 0.737, -10.025], [2.519, 2.906, -9.869], [6.292, 0.727, -8.52], [-0.007, 2.915, -8.487], [3.769, 0.715, -8.488], [3.787, 5.088, -8.485], [-1.257, 5.082, -8.478], [1.269, 5.09, -8.462], [5.036, 2.9, -8.463], [1.253, 0.732, -8.46], [2.519, 2.905, -8.371], [5.034, 1.444, -7.995], [-0.01, 1.456, -7.994], [2.527, 5.822, -7.996], [-2.515, 5.814, -7.971], [-1.261, 3.629, -7.971], [0.002, 5.811, -7.972], [1.249, 3.638, -7.946], [3.788, 3.638, -7.946], [2.517, 1.44, -7.943], [5.037, 1.446, -6.43], [-0.007, 1.45, -6.43], [-2.516, 5.811, -6.418], [2.524, 5.821, -6.434], [-1.26, 3.635, -6.422], [-0.001, 5.812, -6.42], [1.252, 3.634, -6.408], [3.783, 3.637, -6.41], [2.518, 1.444, -6.41], [0.001, -0.001, -5.915], [6.294, 2.18, -5.917], [5.038, -0.005, -5.916], [1.255, 2.174, -5.91], [3.777, 2.175, -5.91], [-2.516, 4.36, -5.901], [2.518, 4.368, -5.91], [2.518, -0.003, -5.904], [-0.005, 4.36, -5.903], [7.552, 0.002, -4.371], [6.293, 2.179, -4.37], [1.257, 2.179, -4.37], [1.262, 6.541, -4.371], [-2.516, 4.361, -4.364], [2.517, 4.363, -4.369], [3.78, 2.18, -4.372], [-0.002, 4.361, -4.365], [-1.261, 6.538, -4.366], [5.035, 2.907, -3.853], [3.776, 5.087, -3.856], [6.294, 0.726, -3.853], [0.001, 2.905, -3.855], [-1.259, 5.087, -3.853], [1.258, 0.727, -3.854], [2.518, 2.906, -3.857], [1.258, 5.087, -3.856], [3.777, 0.726, -3.857], [5.036, 2.907, -2.313], [3.777, 5.088, -2.313], [6.294, 0.727, -2.313], [0.0, 2.907, -2.313], [-1.259, 5.088, -2.313], [1.259, 0.727, -2.313], [2.518, 2.907, -2.313], [1.259, 5.088, -2.313], [3.777, 0.727, -2.313], [-1.259, 3.634, -1.799], [-2.518, 5.814, -1.799], [0.0, 1.454, -1.799], [1.259, 3.634, -1.799], [0.0, 5.814, -1.799], [2.518, 1.454, -1.799], [3.777, 3.634, -1.799], [2.518, 5.814, -1.799], [5.036, 1.454, -1.799], [-1.259, 3.634, -0.257], [-2.518, 5.814, -0.257], [0.0, 1.454, -0.257], [1.259, 3.634, -0.257], [0.0, 5.814, -0.257], [2.518, 1.454, -0.257], [3.777, 3.634, -0.257], [2.518, 5.814, -0.257], [5.036, 1.454, -0.257], [0.0, 4.361, 0.257], [2.518, 0.0, 0.257], [1.259, 2.18, 0.257], [2.518, 4.361, 0.257], [5.036, 0.0, 0.257], [3.777, 2.18, 0.257], [5.036, 4.361, 0.257], [0.0, 0.0, 0.257], [-1.259, 2.18, 0.257], [0.0, 4.361, 1.799], [2.518, 0.0, 1.799], [1.259, 2.18, 1.799], [2.518, 4.361, 1.799], [5.036, 0.0, 1.799], [3.777, 2.18, 1.799], [5.036, 4.361, 1.799], [-3.777, 6.541, 1.799], [-1.259, 2.18, 1.799], [1.259, 5.088, 2.313], [3.777, 0.727, 2.313], [2.518, 2.907, 2.313], [3.777, 5.088, 2.313], [6.294, 0.727, 2.313], [5.036, 2.907, 2.313], [-1.259, 5.088, 2.313], [1.259, 0.727, 2.313], [0.0, 2.907, 2.313], [1.259, 5.086, 3.859], [3.78, 0.718, 3.855], [2.517, 2.904, 3.852], [3.779, 5.086, 3.858], [6.291, 0.719, 3.854], [5.035, 2.904, 3.858], [-1.26, 5.087, 3.859], [1.26, 0.722, 3.854], [0.005, 2.904, 3.851], [-0.007, 1.446, 4.359], [3.773, 3.628, 4.369], [-1.252, 3.627, 4.366], [1.261, 3.638, 4.367], [-2.519, 5.816, 4.368], [5.036, 1.449, 4.373], [2.528, 1.446, 4.36], [2.518, 5.81, 4.372], [0.002, 5.81, 4.376], [-0.013, 1.45, 5.898], [3.769, 3.627, 5.907], [-2.519, 5.821, 5.905], [-1.247, 3.629, 5.904], [1.261, 3.636, 5.902], [2.526, 1.447, 5.9], [5.037, 1.446, 5.934], [2.517, 5.814, 5.935], [-0.002, 5.814, 5.936], [1.257, 2.176, 6.355], [-2.516, 4.36, 6.372], [2.512, 0.0, 6.431], [-1.257, 2.182, 6.431], [3.777, 2.173, 6.434], [0.01, 4.358, 6.432], [0.0, 0.006, 6.432], [2.517, 4.354, 6.426], [5.032, -0.005, 6.464], [1.256, 2.177, 7.869], [-2.52, 4.356, 7.886], [2.513, -0.005, 8.028], [-1.261, 2.187, 8.026], [2.518, 4.353, 8.024], [3.771, 2.17, 8.066], [0.014, 4.36, 8.068], [7.548, 0.007, 8.069], [1.264, 6.538, 8.083], [3.797, 5.066, 8.445], [-1.286, 5.07, 8.443], [2.478, 2.877, 8.431], [0.038, 2.879, 8.436], [5.034, 2.93, 8.447], [1.26, 0.772, 8.444], [3.767, 0.703, 8.519], [6.281, 0.752, 8.528], [1.288, 5.088, 8.53], [1.262, 2.186, 10.209], [-2.518, 4.361, 10.265], [6.445, 1.271, 10.801], [3.234, 0.582, 10.799], [1.662, 4.69, 10.807], [3.7, 2.954, 12.039], [-3.072, 6.218, 12.04], [-0.634, 3.91, 12.041], [5.038, 0.003, 12.688], [1.258, 2.182, 12.97], [3.114, 4.775, 13.875], [-1.197, 5.821, 13.872], [5.637, 2.489, 13.873], [3.209, 1.833, 14.817], [-0.019, 0.664, 14.816], [0.587, 4.05, 14.818], [5.035, 0.002, 15.787], [-2.516, 4.363, 15.957], [-0.643, 2.519, 16.745], [2.502, 3.66, 16.748], [1.918, 0.365, 16.747], [3.209, 6.327, 17.664], [0.092, 4.961, 17.665], [4.251, 1.802, 17.667], [-2.521, 4.362, 18.688], [1.26, 2.183, 18.801], [3.077, 0.316, 19.604], [6.286, 1.536, 19.604], [1.959, 4.694, 19.605]]}, "structure_relaxed_in_r2scan": {"lattice_angstrom": [[7.553, 0.0, 0.0], [-3.777, 6.541, 0.0], [2.52, -2.886, 35.973]], "species": ["Rh", "Rh", "Rh", "Rh", "Sn", "Sn", "Sn", "Sn", "Rh", "Rh", "Rh", "Rh", "C", "C", "C", "C", "C", "C", "C", "C", "C", "C", "C", "C", "C", "C", "C", "C", "C", "C", "C", "C", "C", "C", "C", "C", "C", "C", "C", "C", "C", "C", "C", "C", "C", "C", "C", "C", "C", "C", "C", "C", "C", "C", "C", "C", "C", "C", "C", "C", "C", "C", "C", "C", "C", "C", "C", "C", "C", "C", "C", "C", "C", "C", "C", "C", "C", "C", "C", "C", "C", "C", "C", "C", "C", "C", "C", "C", "C", "C", "C", "C", "C", "C", "C", "C", "C", "C", "C", "C", "C", "C", "C", "C", "C", "C", "C", "C", "C", "C", "C", "C", "C", "C", "C", "C", "C", "C", "C", "C", "C", "C", "C", "C", "C", "C", "C", "C", "C", "C", "C", "C", "C", "C", "C", "C", "C", "C", "C", "C", "C", "C", "C", "C", "C", "C", "C", "C", "C", "C", "C", "C", "C", "C", "C", "C", "C", "C", "C", "C", "C", "C", "C", "C", "C", "C", "C", "C", "C", "C", "C", "C", "C", "C", "C", "C", "C", "C", "C", "C", "C", "C", "C", "C", "C", "C", "C", "C", "C", "C", "C", "C", "Rh", "Sn", "Sn", "Sn", "Sn", "Rh", "Rh", "Rh", "Rh", "Sn", "Sn", "Sn", "Sn", "Rh", "Rh", "Rh", "Sn", "Rh", "Sn", "Sn", "Sn", "Rh", "Rh", "Rh", "Sn", "Rh", "Sn", "Sn", "Sn"], "cartesian_positions_angstrom": [[1.351, 5.693, -15.455], [0.639, 0.538, -15.438], [5.454, 2.502, -15.456], [2.476, 2.908, -14.617], [-1.288, 5.1, -14.472], [0.13, 2.231, -13.336], [4.298, 1.207, -13.359], [3.072, 5.324, -13.347], [0.532, 5.232, -12.487], [5.492, 3.462, -12.482], [1.463, 0.066, -12.471], [2.54, 2.923, -12.031], [1.238, 6.495, -10.603], [6.268, 2.224, -10.598], [-3.72, 6.543, -10.596], [0.028, 4.412, -10.546], [-1.315, 6.538, -10.545], [-2.481, 4.31, -10.542], [2.532, 4.333, -10.424], [1.279, 2.202, -10.429], [3.75, 2.184, -10.43], [6.296, 0.728, -10.237], [-0.006, 2.935, -10.129], [3.758, 0.706, -10.126], [3.809, 5.077, -10.123], [-1.256, 5.088, -10.071], [1.271, 5.086, -10.018], [5.029, 2.898, -10.013], [1.261, 0.736, -10.007], [2.519, 2.907, -9.916], [6.295, 0.726, -8.534], [-0.004, 2.917, -8.488], [3.767, 0.716, -8.49], [3.784, 5.09, -8.492], [-1.262, 5.092, -8.495], [1.27, 5.085, -8.462], [5.032, 2.901, -8.462], [1.248, 0.739, -8.46], [2.516, 2.907, -8.381], [5.034, 1.445, -8.0], [-0.012, 1.46, -7.985], [2.523, 5.819, -7.989], [-2.518, 5.819, -7.979], [-1.262, 3.642, -7.98], [-0.001, 5.807, -7.979], [1.252, 3.637, -7.944], [3.782, 3.639, -7.955], [2.514, 1.446, -7.95], [5.034, 1.448, -6.438], [-0.012, 1.459, -6.425], [-2.521, 5.813, -6.43], [2.519, 5.821, -6.428], [-1.259, 3.636, -6.428], [-0.002, 5.816, -6.427], [1.247, 3.637, -6.402], [3.777, 3.641, -6.415], [2.516, 1.447, -6.411], [-0.002, 0.003, -5.918], [6.286, 2.183, -5.916], [5.033, 0.003, -5.916], [1.254, 2.18, -5.906], [3.774, 2.18, -5.917], [-2.518, 4.363, -5.912], [2.516, 4.364, -5.91], [2.515, -0.004, -5.91], [-0.009, 4.365, -5.901], [7.55, 0.002, -4.373], [6.289, 2.179, -4.37], [1.255, 2.178, -4.362], [1.257, 6.545, -4.37], [-2.518, 4.361, -4.372], [2.517, 4.366, -4.366], [3.78, 2.18, -4.374], [-0.005, 4.365, -4.359], [-1.262, 6.54, -4.37], [5.033, 2.908, -3.855], [3.778, 5.09, -3.856], [6.293, 0.727, -3.856], [-0.006, 2.907, -3.856], [-1.266, 5.09, -3.851], [1.256, 0.724, -3.854], [2.52, 2.908, -3.859], [1.257, 5.093, -3.855], [3.772, 0.728, -3.855], [5.036, 2.907, -2.313], [3.777, 5.088, -2.313], [6.294, 0.727, -2.313], [0.0, 2.907, -2.313], [-1.259, 5.088, -2.313], [1.259, 0.727, -2.313], [2.518, 2.907, -2.313], [1.259, 5.088, -2.313], [3.777, 0.727, -2.313], [-1.259, 3.634, -1.799], [-2.518, 5.814, -1.799], [0.0, 1.454, -1.799], [1.259, 3.634, -1.799], [0.0, 5.814, -1.799], [2.518, 1.454, -1.799], [3.777, 3.634, -1.799], [2.518, 5.814, -1.799], [5.036, 1.454, -1.799], [-1.259, 3.634, -0.257], [-2.518, 5.814, -0.257], [0.0, 1.454, -0.257], [1.259, 3.634, -0.257], [0.0, 5.814, -0.257], [2.518, 1.454, -0.257], [3.777, 3.634, -0.257], [2.518, 5.814, -0.257], [5.036, 1.454, -0.257], [0.0, 4.361, 0.257], [2.518, 0.0, 0.257], [1.259, 2.18, 0.257], [2.518, 4.361, 0.257], [5.036, 0.0, 0.257], [3.777, 2.18, 0.257], [5.036, 4.361, 0.257], [0.0, 0.0, 0.257], [-1.259, 2.18, 0.257], [0.0, 4.361, 1.799], [2.518, 0.0, 1.799], [1.259, 2.18, 1.799], [2.518, 4.361, 1.799], [5.036, 0.0, 1.799], [3.777, 2.18, 1.799], [5.036, 4.361, 1.799], [-3.777, 6.541, 1.799], [-1.259, 2.18, 1.799], [1.259, 5.088, 2.313], [3.777, 0.727, 2.313], [2.518, 2.907, 2.313], [3.777, 5.088, 2.313], [6.294, 0.727, 2.313], [5.036, 2.907, 2.313], [-1.259, 5.088, 2.313], [1.259, 0.727, 2.313], [0.0, 2.907, 2.313], [1.257, 5.091, 3.857], [3.782, 0.725, 3.858], [2.519, 2.906, 3.852], [3.775, 5.091, 3.859], [6.292, 0.728, 3.858], [5.036, 2.9, 3.859], [-1.258, 5.083, 3.858], [1.258, 0.726, 3.852], [-0.004, 2.905, 3.852], [-0.004, 1.449, 4.365], [3.774, 3.631, 4.36], [-1.255, 3.629, 4.369], [1.256, 3.639, 4.354], [-2.518, 5.82, 4.365], [5.036, 1.45, 4.384], [2.524, 1.449, 4.359], [2.516, 5.817, 4.375], [-0.002, 5.813, 4.376], [-0.004, 1.452, 5.909], [3.771, 3.631, 5.902], [-2.517, 5.817, 5.909], [-1.258, 3.631, 5.911], [1.261, 3.638, 5.898], [2.52, 1.451, 5.903], [5.033, 1.448, 5.944], [2.518, 5.808, 5.935], [0.003, 5.809, 5.936], [1.259, 2.183, 6.359], [-2.521, 4.36, 6.374], [2.516, 0.002, 6.428], [-1.255, 2.181, 6.433], [3.77, 2.18, 6.434], [0.006, 4.352, 6.434], [-0.001, 0.002, 6.433], [2.517, 4.35, 6.433], [5.037, -0.006, 6.449], [1.257, 2.177, 7.876], [-2.518, 4.359, 7.871], [2.509, -0.002, 8.027], [-1.255, 2.189, 8.03], [2.525, 4.351, 8.034], [3.768, 2.17, 8.07], [0.013, 4.358, 8.07], [7.547, 0.012, 8.07], [1.259, 6.54, 8.044], [3.803, 5.075, 8.434], [-1.283, 5.072, 8.436], [2.474, 2.877, 8.44], [0.044, 2.886, 8.44], [5.034, 2.935, 8.442], [1.255, 0.772, 8.439], [3.769, 0.698, 8.518], [6.272, 0.746, 8.516], [1.287, 5.095, 8.52], [1.256, 2.174, 10.238], [-2.5, 4.348, 10.258], [6.423, 1.267, 10.79], [3.234, 0.574, 10.795], [1.675, 4.695, 10.795], [3.705, 2.943, 11.991], [-3.17, 6.19, 11.988], [-0.604, 4.004, 12.018], [5.015, 0.003, 12.734], [1.239, 2.18, 12.937], [3.083, 4.748, 13.851], [-1.261, 5.846, 13.846], [5.642, 2.528, 13.823], [3.194, 1.919, 14.774], [0.01, 0.637, 14.761], [0.507, 4.024, 14.769], [5.014, 0.016, 15.726], [-2.559, 4.367, 15.949], [-0.675, 2.522, 16.714], [2.456, 3.684, 16.728], [1.902, 0.387, 16.716], [3.194, 6.405, 17.621], [0.104, 4.96, 17.603], [4.178, 1.79, 17.604], [-2.545, 4.384, 18.653], [1.226, 2.193, 18.804], [3.076, 0.323, 19.581], [6.227, 1.551, 19.594], [1.921, 4.741, 19.583]]}}, {"contact_face": "(111)", "contact_strains_percent": [3.6, 3.6], "area_angstrom2": 49.4, "formula": "C198Rh20Sn20", "electron_barrier_eV": 4.16, "hole_barrier_eV": 1.13, "interface_energy_J_per_m2": 3.92, "rough_electron_barriers_at_the_semiconductors_upper_and_lower_faces_from_the_field_in_its_middle_eV": [4.09, 4.23], "k_mesh": [4, 4, 1], "largest_force_eV_per_angstrom": 0.226, "relaxation_settled": true, "thickest_mixed_layer_angstrom": 0.0, "contact_atoms": 40, "contact_atoms_over_3.6_angstrom_from_the_semiconductors": 29, "structure_from_the_learned_potential": {"lattice_angstrom": [[7.553, 0.0, 0.0], [-3.777, 6.541, 0.0], [2.521, -2.911, 37.669]], "species": ["Rh", "Rh", "Rh", "Sn", "Rh", "Sn", "Sn", "Sn", "Rh", "Rh", "Rh", "C", "C", "C", "C", "C", "C", "C", "C", "C", "C", "C", "C", "C", "C", "C", "C", "C", "C", "C", "C", "C", "C", "C", "C", "C", "C", "C", "C", "C", "C", "C", "C", "C", "C", "C", "C", "C", "C", "C", "C", "C", "C", "C", "C", "C", "C", "C", "C", "C", "C", "C", "C", "C", "C", "C", "C", "C", "C", "C", "C", "C", "C", "C", "C", "C", "C", "C", "C", "C", "C", "C", "C", "C", "C", "C", "C", "C", "C", "C", "C", "C", "C", "C", "C", "C", "C", "C", "C", "C", "C", "C", "C", "C", "C", "C", "C", "C", "C", "C", "C", "C", "C", "C", "C", "C", "C", "C", "C", "C", "C", "C", "C", "C", "C", "C", "C", "C", "C", "C", "C", "C", "C", "C", "C", "C", "C", "C", "C", "C", "C", "C", "C", "C", "C", "C", "C", "C", "C", "C", "C", "C", "C", "C", "C", "C", "C", "C", "C", "C", "C", "C", "C", "C", "C", "C", "C", "C", "C", "C", "C", "C", "C", "C", "C", "C", "C", "C", "C", "C", "C", "C", "C", "C", "C", "C", "C", "C", "C", "C", "C", "C", "C", "C", "C", "C", "C", "C", "C", "C", "C", "C", "C", "C", "C", "C", "C", "C", "C", "Rh", "Sn", "Sn", "Sn", "Sn", "Rh", "Rh", "Rh", "Rh", "Sn", "Sn", "Sn", "Sn", "Rh", "Rh", "Rh", "Sn", "Rh", "Sn", "Sn", "Sn", "Rh", "Rh", "Rh", "Sn", "Rh", "Sn", "Sn", "Sn"], "cartesian_positions_angstrom": [[3.57, 4.518, -15.086], [0.604, 3.028, -15.087], [3.37, 1.206, -15.084], [-1.263, 5.099, -13.993], [6.293, 0.742, -13.978], [1.663, 4.849, -13.096], [4.609, 2.69, -13.095], [1.271, 1.218, -13.091], [-0.264, 3.146, -12.315], [4.099, 5.206, -12.316], [3.709, 0.399, -12.31], [-1.228, 2.232, -10.538], [4.985, 0.011, -10.539], [3.796, 6.492, -10.536], [2.548, 4.39, -10.526], [1.22, 2.197, -10.518], [-0.018, 4.317, -10.496], [3.784, 2.141, -10.519], [4.999, 4.401, -10.498], [2.568, 0.015, -10.493], [6.297, 0.734, -10.185], [2.518, 2.91, -10.155], [1.249, 5.087, -10.106], [5.035, 2.922, -10.102], [-1.262, 5.091, -10.078], [1.265, 0.722, -10.102], [-0.003, 2.908, -9.96], [3.774, 5.092, -9.96], [3.783, 0.728, -9.957], [6.299, 0.724, -8.497], [1.254, 5.082, -8.486], [2.524, 2.904, -8.486], [5.03, 2.907, -8.482], [1.256, 0.724, -8.482], [-1.257, 5.084, -8.471], [0.004, 2.907, -8.434], [3.772, 5.094, -8.437], [3.785, 0.736, -8.436], [-0.001, 1.45, -7.965], [2.508, 5.815, -7.969], [1.271, 3.632, -7.965], [-1.265, 3.631, -7.959], [5.05, 1.455, -7.97], [2.512, 1.452, -7.968], [3.775, 3.636, -7.967], [0.0, 5.816, -7.966], [-2.512, 5.814, -7.959], [0.001, 1.444, -6.416], [2.514, 5.819, -6.419], [1.264, 3.631, -6.42], [-1.26, 3.631, -6.414], [5.044, 1.454, -6.423], [3.777, 3.626, -6.42], [2.516, 1.456, -6.42], [0.004, 5.81, -6.422], [-2.513, 5.817, -6.416], [1.261, 2.177, -5.907], [3.778, 6.537, -5.902], [2.518, 4.359, -5.911], [-1.258, 2.175, -5.904], [5.038, 0.001, -5.91], [5.036, 4.36, -5.909], [3.78, 2.177, -5.909], [2.521, -0.001, -5.909], [0.004, 4.361, -5.906], [1.26, 2.178, -4.367], [3.78, 6.537, -4.363], [3.778, 2.176, -4.368], [-1.259, 2.178, -4.365], [5.038, 4.359, -4.369], [2.517, 4.361, -4.369], [1.26, 6.542, -4.373], [2.523, -0.002, -4.369], [0.001, 4.358, -4.365], [5.034, 2.905, -3.852], [3.777, 5.083, -3.852], [6.296, 0.723, -3.852], [0.001, 2.904, -3.851], [-1.257, 5.087, -3.852], [1.264, 0.724, -3.854], [2.521, 2.907, -3.855], [1.26, 5.09, -3.853], [3.78, 0.724, -3.852], [5.036, 2.907, -2.313], [3.777, 5.088, -2.313], [6.294, 0.727, -2.313], [0.0, 2.907, -2.313], [-1.259, 5.088, -2.313], [1.259, 0.727, -2.313], [2.518, 2.907, -2.313], [1.259, 5.088, -2.313], [3.777, 0.727, -2.313], [-1.259, 3.634, -1.799], [-2.518, 5.814, -1.799], [0.0, 1.454, -1.799], [1.259, 3.634, -1.799], [0.0, 5.814, -1.799], [2.518, 1.454, -1.799], [3.777, 3.634, -1.799], [2.518, 5.814, -1.799], [5.036, 1.454, -1.799], [-1.259, 3.634, -0.257], [-2.518, 5.814, -0.257], [0.0, 1.454, -0.257], [1.259, 3.634, -0.257], [0.0, 5.814, -0.257], [2.518, 1.454, -0.257], [3.777, 3.634, -0.257], [2.518, 5.814, -0.257], [5.036, 1.454, -0.257], [0.0, 4.361, 0.257], [-1.259, 6.541, 0.257], [1.259, 2.18, 0.257], [2.518, 4.361, 0.257], [1.259, 6.541, 0.257], [3.777, 2.18, 0.257], [5.036, 4.361, 0.257], [0.0, 0.0, 0.257], [-1.259, 2.18, 0.257], [0.0, 4.361, 1.799], [-1.259, 6.541, 1.799], [1.259, 2.18, 1.799], [2.518, 4.361, 1.799], [1.259, 6.541, 1.799], [3.777, 2.18, 1.799], [5.036, 4.361, 1.799], [0.0, 0.0, 1.799], [-1.259, 2.18, 1.799], [1.259, 5.088, 2.313], [3.777, 0.727, 2.313], [2.518, 2.907, 2.313], [3.777, 5.088, 2.313], [6.294, 0.727, 2.313], [5.036, 2.907, 2.313], [-1.259, 5.088, 2.313], [1.259, 0.727, 2.313], [0.0, 2.907, 2.313], [1.258, 5.088, 3.85], [3.779, 0.727, 3.85], [2.521, 2.907, 3.852], [3.777, 5.09, 3.855], [6.293, 0.725, 3.852], [5.033, 2.905, 3.858], [-1.257, 5.089, 3.853], [1.262, 0.726, 3.851], [0.002, 2.911, 3.853], [5.037, 1.451, 4.368], [1.262, 3.636, 4.366], [0.002, 5.816, 4.368], [2.515, 5.814, 4.364], [2.52, 1.453, 4.366], [-2.516, 5.815, 4.366], [-1.259, 3.634, 4.363], [0.001, 1.454, 4.36], [3.777, 3.637, 4.363], [5.037, 1.456, 5.907], [2.52, 1.452, 5.904], [0.003, 1.454, 5.899], [1.256, 3.636, 5.908], [0.007, 5.816, 5.908], [-1.259, 3.635, 5.904], [2.517, 5.816, 5.902], [-2.518, 5.813, 5.906], [3.777, 3.636, 5.902], [-1.257, 2.18, 6.41], [3.78, 2.182, 6.416], [-0.005, 4.367, 6.417], [2.52, 4.365, 6.412], [1.262, 2.178, 6.412], [-3.779, 6.539, 6.412], [2.522, -0.004, 6.412], [5.034, 4.36, 6.421], [5.04, 0.003, 6.424], [1.26, 2.182, 7.948], [-1.261, 2.181, 7.955], [-0.006, 4.364, 7.959], [2.514, -0.004, 7.954], [2.52, 4.361, 7.954], [3.783, 2.182, 7.961], [3.774, 6.535, 7.956], [-2.521, 4.361, 7.978], [5.034, 0.0, 7.976], [-0.005, 2.912, 8.447], [2.526, 2.909, 8.447], [1.255, 0.721, 8.446], [6.305, 0.732, 8.465], [3.764, 0.731, 8.465], [1.257, 5.075, 8.466], [-1.263, 5.092, 8.481], [5.043, 2.908, 8.481], [3.771, 5.084, 8.478], [0.003, 2.918, 9.997], [2.521, 2.902, 9.997], [1.25, 0.725, 9.997], [3.77, 0.733, 10.056], [6.297, 0.729, 10.055], [1.258, 5.08, 10.057], [5.044, 2.9, 10.092], [-1.261, 5.099, 10.094], [3.765, 5.08, 10.091], [0.035, 1.486, 10.474], [2.47, 1.47, 10.48], [1.268, 3.588, 10.484], [0.011, 5.825, 10.511], [2.504, 5.819, 10.51], [5.038, 1.438, 10.513], [-1.244, 3.645, 10.543], [3.779, 3.609, 10.542], [-2.54, 5.823, 10.546], [1.256, 2.181, 12.281], [1.26, 6.544, 12.356], [-0.719, 3.768, 12.808], [3.625, 3.084, 12.815], [-2.915, 6.218, 12.814], [6.35, 1.432, 14.114], [3.139, 0.441, 14.107], [1.865, 4.698, 14.11], [-2.509, 4.364, 14.684], [1.261, 2.193, 15.025], [-0.051, 5.077, 15.915], [4.42, 1.885, 15.93], [3.206, 6.144, 15.931], [1.95, 0.328, 16.869], [-0.693, 2.534, 16.871], [2.538, 3.71, 16.875], [-2.513, 4.37, 17.809], [5.041, 0.01, 18.003], [0.029, 0.721, 18.817], [0.606, 3.999, 18.816], [3.155, 1.853, 18.822], [5.839, 2.592, 19.69], [3.1, 4.57, 19.692], [-1.375, 5.948, 19.689], [5.038, 0.008, 20.716], [1.263, 2.187, 20.99], [3.814, 2.898, 21.671], [-3.18, 6.168, 21.672], [-0.626, 4.043, 21.673]]}, "structure_relaxed_in_r2scan": {"lattice_angstrom": [[7.553, 0.0, 0.0], [-3.777, 6.541, 0.0], [2.574, -2.909, 37.595]], "species": ["Rh", "Rh", "Rh", "Sn", "Rh", "Sn", "Sn", "Sn", "Rh", "Rh", "Rh", "C", "C", "C", "C", "C", "C", "C", "C", "C", "C", "C", "C", "C", "C", "C", "C", "C", "C", "C", "C", "C", "C", "C", "C", "C", "C", "C", "C", "C", "C", "C", "C", "C", "C", "C", "C", "C", "C", "C", "C", "C", "C", "C", "C", "C", "C", "C", "C", "C", "C", "C", "C", "C", "C", "C", "C", "C", "C", "C", "C", "C", "C", "C", "C", "C", "C", "C", "C", "C", "C", "C", "C", "C", "C", "C", "C", "C", "C", "C", "C", "C", "C", "C", "C", "C", "C", "C", "C", "C", "C", "C", "C", "C", "C", "C", "C", "C", "C", "C", "C", "C", "C", "C", "C", "C", "C", "C", "C", "C", "C", "C", "C", "C", "C", "C", "C", "C", "C", "C", "C", "C", "C", "C", "C", "C", "C", "C", "C", "C", "C", "C", "C", "C", "C", "C", "C", "C", "C", "C", "C", "C", "C", "C", "C", "C", "C", "C", "C", "C", "C", "C", "C", "C", "C", "C", "C", "C", "C", "C", "C", "C", "C", "C", "C", "C", "C", "C", "C", "C", "C", "C", "C", "C", "C", "C", "C", "C", "C", "C", "C", "C", "C", "C", "C", "C", "C", "C", "C", "C", "C", "C", "C", "C", "C", "C", "C", "C", "C", "Rh", "Sn", "Sn", "Sn", "Sn", "Rh", "Rh", "Rh", "Rh", "Sn", "Sn", "Sn", "Sn", "Rh", "Rh", "Rh", "Sn", "Rh", "Sn", "Sn", "Sn", "Rh", "Rh", "Rh", "Sn", "Rh", "Sn", "Sn", "Sn"], "cartesian_positions_angstrom": [[3.572, 4.508, -15.068], [0.572, 3.006, -15.069], [3.329, 1.175, -15.068], [-1.276, 5.105, -14.019], [6.268, 0.744, -13.977], [1.687, 4.832, -13.015], [4.556, 2.667, -13.024], [1.234, 1.245, -12.976], [-0.358, 3.176, -12.324], [4.135, 5.239, -12.307], [3.722, 0.341, -12.312], [-1.23, 2.232, -10.544], [4.975, 0.002, -10.54], [3.804, 6.494, -10.543], [2.536, 4.381, -10.527], [1.237, 2.179, -10.528], [-0.026, 4.301, -10.512], [3.784, 2.156, -10.528], [4.991, 4.412, -10.509], [2.581, 0.01, -10.502], [6.292, 0.728, -10.193], [2.516, 2.907, -10.15], [1.246, 5.078, -10.104], [5.033, 2.922, -10.103], [-1.261, 5.088, -10.08], [1.274, 0.72, -10.094], [0.0, 2.897, -9.958], [3.766, 5.096, -9.948], [3.784, 0.733, -9.948], [6.296, 0.724, -8.514], [1.252, 5.082, -8.492], [2.521, 2.906, -8.492], [5.032, 2.908, -8.494], [1.263, 0.722, -8.49], [-1.254, 5.088, -8.483], [0.002, 2.902, -8.441], [3.768, 5.091, -8.438], [3.783, 0.734, -8.437], [0.0, 1.448, -7.978], [2.508, 5.815, -7.975], [1.263, 3.631, -7.973], [-1.264, 3.634, -7.969], [5.045, 1.455, -7.976], [2.516, 1.454, -7.971], [3.776, 3.635, -7.971], [0.001, 5.815, -7.962], [-2.513, 5.812, -7.966], [-0.002, 1.445, -6.427], [2.511, 5.82, -6.424], [1.264, 3.636, -6.422], [-1.262, 3.635, -6.424], [5.044, 1.456, -6.425], [3.776, 3.626, -6.423], [2.516, 1.456, -6.424], [0.0, 5.809, -6.418], [-2.514, 5.817, -6.422], [1.259, 2.178, -5.916], [3.776, 6.54, -5.91], [2.519, 4.361, -5.912], [-1.257, 2.18, -5.912], [5.035, 0.002, -5.91], [5.035, 4.36, -5.913], [3.778, 2.179, -5.91], [2.517, 0.0, -5.908], [-0.0, 4.359, -5.908], [1.257, 2.181, -4.372], [3.775, 6.541, -4.367], [3.777, 2.18, -4.367], [-1.257, 2.18, -4.369], [5.034, 4.36, -4.37], [2.518, 4.362, -4.368], [1.258, 6.543, -4.368], [2.518, 0.001, -4.366], [0.001, 4.358, -4.366], [5.036, 2.906, -3.855], [3.777, 5.088, -3.854], [6.294, 0.728, -3.854], [0.0, 2.905, -3.854], [-1.26, 5.087, -3.856], [1.257, 0.728, -3.856], [2.516, 2.907, -3.856], [1.259, 5.089, -3.855], [3.777, 0.728, -3.854], [5.036, 2.907, -2.313], [3.777, 5.088, -2.313], [6.294, 0.727, -2.313], [0.0, 2.907, -2.313], [-1.259, 5.088, -2.313], [1.259, 0.727, -2.313], [2.518, 2.907, -2.313], [1.259, 5.088, -2.313], [3.777, 0.727, -2.313], [-1.259, 3.634, -1.799], [-2.518, 5.814, -1.799], [0.0, 1.454, -1.799], [1.259, 3.634, -1.799], [0.0, 5.814, -1.799], [2.518, 1.454, -1.799], [3.777, 3.634, -1.799], [2.518, 5.814, -1.799], [5.036, 1.454, -1.799], [-1.259, 3.634, -0.257], [-2.518, 5.814, -0.257], [0.0, 1.454, -0.257], [1.259, 3.634, -0.257], [0.0, 5.814, -0.257], [2.518, 1.454, -0.257], [3.777, 3.634, -0.257], [2.518, 5.814, -0.257], [5.036, 1.454, -0.257], [0.0, 4.361, 0.257], [-1.259, 6.541, 0.257], [1.259, 2.18, 0.257], [2.518, 4.361, 0.257], [1.259, 6.541, 0.257], [3.777, 2.18, 0.257], [5.036, 4.361, 0.257], [0.0, 0.0, 0.257], [-1.259, 2.18, 0.257], [0.0, 4.361, 1.799], [-1.259, 6.541, 1.799], [1.259, 2.18, 1.799], [2.518, 4.361, 1.799], [1.259, 6.541, 1.799], [3.777, 2.18, 1.799], [5.036, 4.361, 1.799], [0.0, 0.0, 1.799], [-1.259, 2.18, 1.799], [1.259, 5.088, 2.313], [3.777, 0.727, 2.313], [2.518, 2.907, 2.313], [3.777, 5.088, 2.313], [6.294, 0.727, 2.313], [5.036, 2.907, 2.313], [-1.259, 5.088, 2.313], [1.259, 0.727, 2.313], [0.0, 2.907, 2.313], [1.258, 5.089, 3.855], [3.778, 0.728, 3.855], [2.517, 2.907, 3.856], [3.777, 5.089, 3.855], [6.294, 0.726, 3.854], [5.034, 2.905, 3.855], [-1.262, 5.086, 3.855], [1.256, 0.726, 3.856], [0.0, 2.908, 3.856], [5.037, 1.452, 4.371], [1.258, 3.636, 4.369], [-0.002, 5.815, 4.364], [2.516, 5.815, 4.368], [2.517, 1.452, 4.366], [-2.519, 5.814, 4.372], [-1.261, 3.633, 4.367], [-0.002, 1.454, 4.369], [3.777, 3.635, 4.367], [5.035, 1.454, 5.915], [2.516, 1.455, 5.909], [-0.003, 1.452, 5.912], [1.257, 3.635, 5.912], [-0.002, 5.815, 5.908], [-1.26, 3.634, 5.911], [2.516, 5.814, 5.912], [-2.52, 5.814, 5.916], [3.777, 3.635, 5.91], [-1.261, 2.181, 6.424], [3.777, 2.181, 6.421], [-0.003, 4.364, 6.422], [2.518, 4.362, 6.42], [1.256, 2.18, 6.42], [-3.781, 6.539, 6.426], [2.517, 0.0, 6.42], [5.035, 4.36, 6.428], [5.033, -0.001, 6.426], [1.258, 2.182, 7.964], [-1.261, 2.181, 7.971], [-0.002, 4.366, 7.971], [2.516, -0.0, 7.967], [2.516, 4.359, 7.967], [3.78, 2.182, 7.968], [3.775, 6.533, 7.974], [-2.518, 4.363, 7.982], [5.035, 0.002, 7.985], [-0.009, 2.914, 8.457], [2.526, 2.91, 8.457], [1.257, 0.718, 8.456], [6.305, 0.731, 8.478], [3.765, 0.734, 8.475], [1.258, 5.079, 8.478], [-1.262, 5.095, 8.49], [5.04, 2.908, 8.488], [3.77, 5.078, 8.49], [-0.003, 2.914, 10.025], [2.527, 2.906, 10.025], [1.254, 0.721, 10.025], [3.763, 0.736, 10.062], [6.311, 0.733, 10.067], [1.255, 5.072, 10.067], [5.051, 2.902, 10.083], [-1.264, 5.102, 10.087], [3.765, 5.079, 10.088], [0.035, 1.478, 10.489], [2.481, 1.471, 10.485], [1.263, 3.594, 10.488], [0.005, 5.827, 10.511], [2.501, 5.815, 10.507], [5.04, 1.441, 10.51], [-1.245, 3.653, 10.544], [3.789, 3.613, 10.539], [-2.544, 5.819, 10.549], [1.262, 2.192, 12.334], [1.241, 6.55, 12.35], [-0.704, 3.831, 12.798], [3.683, 3.053, 12.789], [-2.995, 6.2, 12.808], [6.321, 1.495, 14.032], [3.073, 0.272, 14.048], [2.062, 4.742, 14.023], [-2.48, 4.348, 14.765], [1.287, 2.195, 14.986], [0.042, 5.04, 15.866], [4.401, 1.83, 15.846], [3.24, 6.199, 15.892], [2.049, 0.35, 16.8], [-0.681, 2.44, 16.813], [2.497, 3.757, 16.797], [-2.483, 4.355, 17.736], [5.074, 0.011, 17.971], [0.069, 0.702, 18.77], [0.628, 3.984, 18.765], [3.194, 1.858, 18.763], [5.901, 2.602, 19.64], [3.126, 4.524, 19.641], [-1.389, 5.96, 19.62], [5.066, 0.003, 20.665], [1.31, 2.182, 20.886], [3.858, 2.884, 21.637], [-3.155, 6.16, 21.634], [-0.582, 4.042, 21.643]]}}], "notes_on_the_results": {"notes": ["the search could add or remove atoms at the chemical potentials given, as if from a reservoir, and the interface energy includes what that gained; had the two crystals been their only source, with pure elements left over, the same cells would give 3.99 J/m², or less if those elements reacted in turn"]}, "run_times": ["structure search with the learned potential PET-MAD, 2 runs (221 to 238 atoms): 1,201 to 1,417 s each on 16 vCPUs (AMD EPYC).", "r²SCAN relaxation in our DFT code, 2 runs (221 to 238 atoms): 334 to 335 s each on 16 vCPUs (AMD EPYC).", "r²SCAN single point in our DFT code (221 atoms): 389 s on 16 vCPUs (AMD EPYC).", "r²SCAN single point in our DFT code (238 atoms): 139 s on 16 vCPUs (AMD EPYC)."]}